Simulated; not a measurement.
{"formula": "Rb2EuCuCl6", "space_group": "I4/mmm", "property": "magnetic ground state among collinear orders", "method": {"name": "r²SCAN+rVV10", "program": "dft", "known_error": "On compounds whose moments are Eu's in our tests, it told rightly whether a magnet has a net moment or is an antiferromagnet in 40 of 65, gave a net moment to 25 of the 51 antiferromagnets, and gave moments to all 6 that have no magnetic order. Its competing phases and elements may have used any of our builds. Put on one zero, their energies agreed within 0.13 meV per atom in nine of ten, but about one magnetic run in fifty ended in another state."}, "notes": ["The moments are spins alone, and a site's is that within a sphere whose radius is about 0.4 of its atom's shortest bond.", "A label such as Cl2 counts that element's sites, in the structure's order.", "The polarisation is averaged over about 0.1 eV.", "r²SCAN+rVV10 can give a metal moments that are too large, or that the real one lacks, and can choose the wrong order."], "caution": "Some of these results are doubtful; see the notes after them.", "structure": {"cell": {"a": 7.182, "c": 10.714}, "sites": [["Rb", "4d", 0, 0.5, 0.25], ["Eu", "2a", 0, 0, 0], ["Cu", "2b", 0, 0, 0.5], ["Cl", "4e", 0, 0, 0.2534], ["Cl", "8h", 0.2665, 0.2665, 0]], "relaxed_in": "r²SCAN+rVV10", "starting_structure": "a calculated one from the Materials Project"}, "values": {"magnetic_order": "ferrimagnetic", "kind_of_order_is_decided_in_this_method": false, "net_moment_μB_per_formula_unit": 6.0, "magnetisation_T": 0.25, "site_moments_μB": {"Eu": 6.45, "Cu": -0.37, "Cl2": -0.04}, "spin_polarisation_at_fermi_level_percent": 100, "whole_band_gap_of_the_insulating_spin_eV": 4.51, "list_of_orders": [{"order": "spins opposed in 2/3 of the Cu–Cu pairs at 7.29 Å and 2/3 of the Cu–Eu pairs at 5.16 Å", "energy_meV_per_magnetic_atom": -8.0}, {"order": "the ground state's order (spins opposed in none of the Cu–Cu pairs at 7.29 Å and all of the Cu–Eu pairs at 5.16 Å)", "energy_meV_per_magnetic_atom": 0}, {"order": "spins opposed in 2/3 of the Cu–Cu pairs at 7.29 Å and 1/3 of the Cu–Eu pairs at 5.16 Å (0.3 μB on Cu)", "energy_meV_per_magnetic_atom": 21}]}, "ground_state": {"method": "r²SCAN+rVV10", "program": "dft", "energy_above_hull_meV_per_atom": 15}, "notes_on_the_results": {"notes": ["By their coarse meshes of k-points, the list's energies can be several meV off.", "The crystal's relaxation began in space group Fm-3m with 10 atoms in the primitive cell, and didn't keep that symmetry.", "r²SCAN can make the volume of a compound of divalent Eu 5% too small. r²SCAN binds monovalent Cu in halides too weakly against divalent Cu and the metal, by 0.3 to 0.5 eV for each Cu atom in our tests against measurement. So it makes the real CuCl, CuBr and CuI unstable, and halides with less Cu too stable.", "The magnetic order is undecided, since the lowest states are too close to rank with confidence. One of them has opposed spins and no net moment, and the values are for another.", "This is the lowest state found from ten collinear starts. The list's distances and energies, per Eu, are from rougher runs with fewer k-points, on the structure to which parallel spins first relaxed. With the two compared states relaxed and with the full k-points, none of them lies lower. Some spins of a parallel start turned over by themselves, so there is no relaxed parallel state to compare with. The list leaves out further states, from +17.6 up.", "The state that parallel spins led to gains 28 meV per Eu on leaving the crystal's symmetry, under which the electrons share a degenerate level's orbitals equally. That comes from filling some of those orbitals rather than others, together with the distortion, and mostly from the filling if the atoms hardly move.", "It is a half-metal, with its gap in the minority spin. r²SCAN puts europium's filled 4f states too high, which often closes a gap, and then makes its magnetic order and spin polarisation unreliable. In that functional the crystal's electrons nearly fill whole bands, so the real one may well be a semiconductor."]}}